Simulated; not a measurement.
{"subject": "Diffusion of one Ru adatom on Cu(100) with Mo in a quarter of its top layer", "series": ["Adatoms on Cu(100) with Mo in a quarter of its top layer, in which the adatom changes", "Ru adatoms on Cu(100), with a solute in a quarter of its top layer, in which the solute changes"], "substrate": "The cell has Cu₇₆Mo₄ and one adatom, in 10.08 × 10.08 Å at 90°, and is 22.6 Å high. It was cut from the fcc crystal (a = 3.564 Å in PBEsol), with close-packed rows along x, and its lowest 32 atoms are held. The added element's arrangement is a chosen model, p(2×2), and wasn't compared with others, such as mixed, clustered or misfitted ones. In PBEsol the slab's moments of over 0.3 μB are of both signs. The clean slab was relaxed in each semilocal method, also from one random shake, which found nothing lower by over 0.02 eV. No other reconstruction was tried, whatever the real face does.", "method": {"PBEsol": "Plane-wave PAW in the DFT code, with a cutoff of 420 eV (the middle of a smooth one), 3 × 3 k-points centred on Γ, Gaussian smearing of 0.15 eV extrapolated to zero, and a dipole correction. Spin is collinear, with a free moment. Each site and saddle is converged to 0.03 eV/Å on DFT's own forces, and each saddle's DFT curvature along its path is negative or nearly zero, unless a doubt says otherwise. Forces had an SCF tolerance of 1e-6 eV an atom, which is looser than the default. Each energy had the default, and the program's search for lower electronic states. In a magnetic slab that search keeps the order of the slab's moments.", "r²SCAN+rVV10": "Converged in the same way at its own lattice constant (-0.1%), with a cutoff of 450 eV. Its points began at PBEsol's, and it had no search of its own for other sites or paths.", "RPBE": "Converged in the same way at its own lattice constant (+3.1%), with a cutoff of 420 eV. Its points began at PBEsol's, and it had no search of its own for other sites or paths.", "search": "The learned potential PET-MAD-S v1.6.0, corrected to this case's 46 PBEsol points, proposed the structures. From 15 unlike places it found 2 sites and traced 2 paths between sites, and 6 exchanges with one surface atom, of which DFT followed the lowest if it came within about 0.6 eV of the hops. Every energy here is DFT's, but which sites a saddle joins, and the stability of each point in other directions, rest on that corrected potential.", "left_out": "The energies have no zero-point or thermal part, and no spin–orbit coupling. The cell is neutral, and the surface has no defects but those named."}, "known_errors": ["No measurement on a strained, capped, alloyed or partly covered metal was compared. Against 87 measured barriers on flat faces, mostly of metals, r²SCAN+rVV10's median error is 26% (0.08 eV), more often too high than too low, which misses our mark of 20%. Between cases that share an adatom or a substrate and differ by over 0.1 eV, it has the right order in 169 of 186 pairs, with a mean error of 47% of the mean difference. The measurements have errors too, and those of different laboratories sometimes differ severalfold. On the 67 that all three have, the median errors are 25% in r²SCAN+rVV10, 26% in PBEsol and 19% in RPBE.", "Against 26 measured adsorption energies of metal atoms, nearly all on metals, r²SCAN+rVV10's median error is 26% (0.53 eV; always guessing the measured median gives 15%), and it binds too strongly in 21. That misses our mark of 10%.", "A harder search from other starts, begun on another potential, was made for 24 random cases of this sort. It changed none of 31 barriers by over 0.03 eV, and 2 more had a value in only one of the searches. Rearranged structures are only met by chance, and it met one over 0.1 eV below the usual search's lowest in 1 of those cases. In one its lowest site was 1.6 eV (20%) higher.", "In 15 random cases on flat metals, two more layers with a finer k-mesh and more vacuum changed barriers by a mean of 0.01 eV (2% of their mean size) and at most 0.03 eV, and adsorption energies by a mean of 0.04 eV (1% or less of their mean size) and at most 0.14 eV. In 1 case the larger cell gave no barrier. In one more the two cells' lowest sites were unlike structures, 2.8 eV apart.", "In 11 random cases on flat metals, a wider cell changed barriers by a mean of 0.01 eV (3% of their mean size) and at most 0.07 eV, and adsorption energies by a mean of 0.04 eV (1% of their mean size) and at most 0.11 eV. In one more the two cells' lowest sites were unlike structures, 1.1 eV apart."], "meanings": "An adsorption energy is from the clean slab and the free atom, and is negative where the atom binds. A barrier for hopping is the highest saddle on the lowest route that was found from the adatom's lowest site to a copy of it, less that site's energy. A structure counts as rearranged, and not as a site, if an atom of the slab has left its place, or if the adatom lies over 2 Å below where it would touch the slab from above (by covalent radii). In an exchange the adatom takes a surface atom's place, and that atom becomes the adatom. Its barrier also counts from the lowest site.", "doubts": ["Some of these results are doubtful; see the notes after them."], "energies_eV": {"barrier for hopping, in the easiest direction": {"PBEsol": 1.078, "r²SCAN+rVV10": 1.197, "RPBE": 1.158}, "barrier for exchange with a surface atom": {"PBEsol": 0.831, "r²SCAN+rVV10": 0.884, "RPBE": 0.737}, "adsorption energy": {"PBEsol": -6.539, "r²SCAN+rVV10": -5.31, "RPBE": -5.013}}, "not_found": ["The energy after an exchange from the adatom's lowest site isn't given in PBEsol, as a structure that it uses has a whole endless row of the surface slid along, which only so small a cell allows."], "agreement_between_methods": ["The barrier for hopping spans 0.119 eV among these 3 methods, or 10% of their mean size.", "The adsorption energy spans 1.526 eV among these 3 methods, or 27% of their mean size.", "Of the easiest hop and exchange, exchange is lower in PBEsol, r²SCAN+rVV10 and RPBE.", "They agree on the sign of each energy that more than one of them gives."], "rates_per_second": {"about": "At 25, 100, 250 and 400 °C, for crossing one copy of that saddle from the site that its barrier counts from, by transition-state theory with no tunnelling or recrossing. Every method takes PBEsol's prefactors, which treat the adatom alone, on a held slab, as a quantum harmonic oscillator. The prefactors haven't been checked against measurements, and an error of 0.1 eV in a barrier changes a rate 49-fold at 25 °C and 5.6-fold at 400 °C.", "hopping, in the easiest direction": {"prefactor": "8.5e12, 8.4e12, 8.3e12, 8.3e12 (from vibrations of 3.6, 3.7 and 7.1 THz at the site, and 1.8 and 6.5 THz across the saddle)", "PBEsol": "5.1e-6, 2.3e-2, 3.4e2, 7.0e4", "r²SCAN+rVV10": "5.0e-8, 5.7e-4, 2.4e1, 9.1e3", "RPBE": "2.3e-7, 1.9e-3, 5.8e1, 1.8e4", "fastest_over_slowest": "1.0e2, 40, 14, 7.8"}, "exchange with a surface atom": {"prefactor": "8.5e12, 8.4e12, 8.3e12, 8.3e12 (assumed to be that for hopping in the easiest direction, so these rates may be tenfold off or more)", "PBEsol": "7.6e-2, 5.0e1, 8.2e4, 5.0e6", "r²SCAN+rVV10": "9.7e-3, 9.7e0, 2.5e4, 2.0e6", "RPBE": "3.0e0, 9.4e2, 6.6e5, 2.5e7", "fastest_over_slowest": "3.1e2, 97, 26, 13"}}, "routes_in_PBEsol": {"barrier for hopping, in the easiest direction": "Routes of this height span the whole plane. On the corrected potential one of them has 4 moves, of 2.9, 2.9, 2.2 and 2.2 Å, and advances by (-5.0, -5.0) Å.", "barrier for exchange with a surface atom": "On the corrected potential the Cu atom that is pushed out ends 4.1 Å from where the adatom was."}, "sites_and_saddles_in_PBEsol": {"lowest site": {"place": "0.2 Å from a fourfold hollow", "nearest_neighbours_A": "1 Mo at 2.13", "height_over_the_clean_slab's_outermost_atom_A": 1.44, "most_displaced_atom_of_the_slab": "Mo, by 0.10 Å", "adatom's_Bader_charge_e": -0.2, "adatom's_Hirshfeld_moment_muB_along_the_top_layer's": 0.19, "change_in_the_work_function_eV": -0.21, "atoms_around_the_adatom_A": "Ru 0.00 0.00 0.00; Mo 1.14 1.15 -1.39; Cu 1.10 -1.49 -1.62; Cu -1.49 1.11 -1.62; Cu -1.47 -1.47 -1.53; Cu -0.16 -0.16 -3.37; Cu 2.34 -0.17 -3.39; Cu -0.18 2.34 -3.38; Cu 3.64 1.03 -1.67; Cu 1.03 3.64 -1.67"}, "saddle of the hop": {"energy_over_the_lowest_site_eV": 1.078, "nearest_neighbours_A": "1 Cu at 2.31, 2 Mo at 2.45, 1 Cu at 2.69, 1 Cu at 2.70", "height_over_the_clean_slab's_outermost_atom_A": 1.28, "most_displaced_atom_of_the_slab": "Cu, by 0.79 Å", "adatom's_Bader_charge_e": -0.34, "adatom's_Hirshfeld_moment_muB_along_the_top_layer's": 0.0, "change_in_the_work_function_eV": -0.21, "adatom's_rough_share_of_the_motion_along_the_path": 0.65, "atoms_around_the_adatom_A": "Ru 0.00 0.00 0.00; Cu 0.00 0.00 -2.31; Mo 2.15 0.01 -1.18; Mo -2.15 0.01 -1.18; Cu 0.00 -2.31 -1.38; Cu 0.00 2.32 -1.38; Cu 2.54 -2.49 -1.45; Cu -2.55 -2.49 -1.45; Cu 2.54 2.50 -1.45; Cu -2.55 2.50 -1.45; Cu 1.42 -1.38 -3.38; Cu -1.43 -1.37 -3.38; Cu 1.42 1.39 -3.38; Cu -1.42 1.39 -3.38"}, "saddle of the exchange": {"energy_over_the_lowest_site_eV": 0.831, "nearest_neighbours_A": "1 Mo at 2.12", "height_over_the_clean_slab's_outermost_atom_A": 1.05, "most_displaced_atom_of_the_slab": "Cu, by 1.57 Å, with its neighbours 1 Cu at 2.26, 1 Mo at 2.39, 1 Ru at 2.39, 1 Cu at 2.55 Å", "adatom's_Bader_charge_e": -0.21, "adatom's_Hirshfeld_moment_muB_along_the_top_layer's": 0.04, "change_in_the_work_function_eV": 0.07, "adatom's_rough_share_of_the_motion_along_the_path": 0.32, "atoms_around_the_adatom_A": "Ru 0.00 0.00 0.00; Mo 1.03 1.58 -0.98; Cu 1.87 -1.49 -0.19; Cu -1.72 -1.13 -1.25; Cu -1.61 1.56 -1.22; Cu -0.26 0.26 -2.88; Mo 0.77 -3.41 -1.09; Cu 2.22 0.40 -2.99; Cu -0.38 -2.21 -3.02; Cu 3.69 -0.70 -1.27; Cu -0.32 2.80 -2.97; Cu 3.51 1.73 -1.31; Cu 2.10 -2.07 -2.92; Cu -2.81 0.34 -3.03; Cu -1.70 -3.56 -1.31"}, "end of the exchange": {"energy_over_the_lowest_site_eV": -0.913, "nearest_neighbours_A": "1 Mo at 2.33, 1 Cu at 2.43, 1 Mo at 2.47, 1 Cu at 2.47, 2 Cu at 2.52", "height_over_the_clean_slab's_outermost_atom_A": 0.02, "most_displaced_atom_of_the_slab": "Cu, by 3.03 Å, with its neighbours 1 Cu at 2.35, 1 Ru at 2.43, 1 Cu at 2.48, 1 Mo at 2.74 Å", "place": "in the place of the atom that it pushed out", "adatom's_Bader_charge_e": -0.27, "adatom's_Hirshfeld_moment_muB_along_the_top_layer's": 0.03, "change_in_the_work_function_eV": 0.01, "atoms_around_the_adatom_A": "Ru 0.00 0.00 0.00; Mo -0.90 2.15 -0.02; Cu 1.16 -1.38 1.63; Mo -0.84 -2.32 0.00; Cu 0.43 1.17 -2.13; Cu -2.52 -0.12 0.14; Cu 0.44 -1.37 -2.08; Cu 2.69 -0.09 0.16; Cu 1.62 2.26 -0.23; Cu -2.09 1.11 -2.02; Cu 1.66 -2.64 -0.29; Cu -2.09 -1.35 -2.01; Cu 2.93 1.11 -2.01; Cu 2.95 -1.37 -2.01; Cu -0.85 -0.12 -3.82; Cu -3.43 2.24 -0.22; Cu 0.37 3.65 -1.91; Cu 1.69 -0.12 -3.82"}, "other site 1": {"energy_over_the_lowest_site_eV": 0.0, "place": "0.2 Å from a fourfold hollow", "nearest_neighbours_A": "1 Mo at 2.13", "height_over_the_clean_slab's_outermost_atom_A": 1.44, "most_displaced_atom_of_the_slab": "Mo, by 0.09 Å", "adatom's_Bader_charge_e": -0.2, "adatom's_Hirshfeld_moment_muB_along_the_top_layer's": 0.19, "change_in_the_work_function_eV": -0.21, "atoms_around_the_adatom_A": "Ru 0.00 0.00 0.00; Mo 1.14 1.15 -1.39; Cu 1.11 -1.49 -1.62; Cu -1.49 1.11 -1.62; Cu -1.47 -1.47 -1.53; Cu -0.16 -0.16 -3.37; Cu 2.34 -0.17 -3.38; Cu -0.17 2.34 -3.38; Cu 3.64 1.04 -1.67; Cu 1.04 3.64 -1.67"}}, "clean_surface": {"work_function_eV": {"PBEsol": 4.53, "r²SCAN+rVV10": 4.48, "RPBE": 4.25}, "top_layer's_d_band_centre_from_the_Fermi_level_eV": {"PBEsol": {"Cu": -2.55, "Mo": -0.34}}, "largest_Hirshfeld_moment_of_an_atom_muB": {"PBEsol": 1.53, "r²SCAN+rVV10": 2.57, "RPBE": 2.37}}, "free_atom": {"moment_muB": {"PBEsol": 4.0, "r²SCAN+rVV10": 4.0, "RPBE": 4.0}}, "notes_on_the_results": {"doubts": ["For the saddle of the hop, the program warned in RPBE that it couldn't confirm the electronic state as the lowest."]}, "run_times": ["r²SCAN+rVV10 relaxation of a bulk metal in the DFT code (1 atoms): 8 s on 8 vCPUs (AMD EPYC).", "r²SCAN+rVV10 relaxation of a clean slab (80 atoms): 1,113 s on 16 vCPUs (AMD EPYC).", "PBEsol relaxation of a bulk metal in the DFT code (1 atoms): 7 s on 8 vCPUs (AMD EPYC).", "PBEsol relaxation of a clean slab, 2 runs (80 atoms): 47 to 479 s each on 16 vCPUs (AMD EPYC).", "search for sites and paths on the learned potential PET-MAD-S v1.6.0 (81 atoms): 300 s on 8 vCPUs (Intel Xeon).", "PBEsol single points that steer the search in the DFT code, 10 runs (81 atoms): 303 to 810 s each on 16 vCPUs (AMD EPYC, AMD EPYC 9755, Intel Xeon, Intel Xeon 6975P-C).", "search for sites and paths on the learned potential PET-MAD-S v1.6.0, corrected to the DFT points so far, 6 runs (81 atoms): 298 to 760 s each on 8 vCPUs (AMD EPYC).", "PBEsol points that settle a minimum, and its search for lower states, in the DFT code, 4 runs (81 atoms): 1,028 to 3,836 s each on 16 vCPUs (AMD EPYC, AMD EPYC 9755, Intel Xeon).", "PBEsol points that settle a saddle, and its search for lower states, in the DFT code, 5 runs (81 atoms): 760 to 1,559 s each on 16 vCPUs (AMD EPYC, Intel Xeon, Intel Xeon Platinum 8488C).", "PBEsol single point of a clean slab, with the search for lower states, in the DFT code (80 atoms): 799 s on 16 vCPUs (Intel Xeon).", "PBEsol states of a free atom in the DFT code (1 atoms): 14 s on 8 vCPUs (AMD EPYC).", "PBEsol single points for the adatom's vibrations in the DFT code, 2 runs (81 atoms): 643 to 1,111 s each on 16 vCPUs (Intel Xeon).", "r²SCAN+rVV10 single point of a clean slab, with the search for lower states, in the DFT code (80 atoms): 1,355 s on 16 vCPUs (Intel Xeon).", "r²SCAN+rVV10 states of a free atom in the DFT code (1 atoms): 40 s on 8 vCPUs (AMD EPYC).", "r²SCAN+rVV10 points that settle a saddle, and its search for lower states, in the DFT code, 2 runs (81 atoms): 4,823 to 9,277 s each on 16 vCPUs (AMD EPYC 9755, Intel Xeon).", "r²SCAN+rVV10 points that settle a minimum, and its search for lower states, in the DFT code (81 atoms): 3,847 s on 16 vCPUs (Intel Xeon).", "RPBE relaxation of a bulk metal in the DFT code (1 atoms): 6 s on 8 vCPUs (AMD EPYC).", "RPBE relaxation of a clean slab, 2 runs (80 atoms): 101 to 709 s each on 16 vCPUs (AMD EPYC).", "RPBE single point of a clean slab, with the search for lower states, in the DFT code (80 atoms): 685 s on 16 vCPUs (AMD EPYC).", "RPBE states of a free atom in the DFT code (1 atoms): 16 s on 8 vCPUs (AMD EPYC).", "RPBE points that settle a saddle, and its search for lower states, in the DFT code, 2 runs (81 atoms): 1,973 to 3,427 s each on 16 vCPUs (AMD EPYC, Intel Xeon 6975P-C).", "RPBE points that settle a minimum, and its search for lower states, in the DFT code (81 atoms): 1,658 s on 16 vCPUs (AMD EPYC 9755)."]}